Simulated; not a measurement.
{"formula": "Zr3C2N", "space_group": "C2/c", "property": "electric field gradients and quadrupole couplings", "method": {"name": "r²SCAN", "program": "dft", "known_error": "In our tests on 74 crystals, 83 quadrupole couplings of various elements lay typically 10% from the measured ones, and within 25% four times in five, though small ones can be far off."}, "notes": ["The gradients are for atoms at rest. Vzz is the tensor's principal value of largest size. A coupling is the size of eQVzz/h, for the isotope's tabulated quadrupole moment Q (Stone, IAEA, INDC(NDS)-0833, 2021). A site's number counts its element's sites in the structure's order."], "caution": "Some of these results are doubtful; see the notes after them.", "values": {"sites": {"Zr1": {"Vzz_1e21_V_per_m2": 7.56, "asymmetry": 0.06, "isotope": "91Zr", "quadrupole_coupling_size_MHz": 32.2, "highest_NQR_line_MHz": 9.64}, "Zr2": {"Vzz_1e21_V_per_m2": -4.02, "asymmetry": 0.12, "isotope": "91Zr", "quadrupole_coupling_size_MHz": 17.1, "highest_NQR_line_MHz": 5.11}, "C1": {"Vzz_1e21_V_per_m2": 0.17, "asymmetry": 0.57}, "C2": {"Vzz_1e21_V_per_m2": -0.33, "asymmetry": 0.1}, "N": {"Vzz_1e21_V_per_m2": 0.29, "asymmetry": 0.04, "Vzz_axis": "at 77° to its shortest bond (to Zr)", "isotope": "14N", "quadrupole_coupling_size_MHz": 0.144, "highest_NQR_line_MHz": 0.109}}}, "structure": {"cell": {"a": 5.722, "b": 9.904, "c": 5.723, "beta": 109.52}, "sites": [["Zr", "4c", 0.25, 0.25, 0], ["Zr", "8f", 0.249, 0.0837, 0.5009], ["C", "4e", 0, 0.2498, 0.25], ["C", "4e", 0, 0.9164, 0.25], ["N", "4e", 0, 0.5843, 0.25]], "relaxed_in": "r²SCAN", "starting_structure": "a calculated one from the Alexandria database"}, "ground_state": {"method": "r²SCAN", "program": "dft", "energy_above_hull_meV_per_atom": 0, "magnetic_order": "none"}, "notes_on_the_results": {"notes": ["At N, a coarser mesh of k-points changes the gradient by 5%.", "By Löwdin's projections, N's p orbital along the axis of Vzz holds 1.41 electrons, and the two across it 1.42 each on average. These counts move charge from anions to cations, so they compare only between sites with like neighbours, and to about 0.03 electron. In our tests an imbalance of under 0.2 electron followed the gradient poorly.", "At Zr1, Zr2, C1 and C2, a coarser mesh of k-points may change the gradient by up to a quarter, or by 0.04 × 10²¹ V/m² where it is small."]}, "run_times": {"this_property": ["r²SCAN single point with electric field gradients, 2 runs (12 atoms): 9 s (576 k-points) and 17 s (11×11×11 k-mesh) on 16 vCPUs (AMD EPYC).", "r²SCAN single point (12 atoms, 576 k-points): 14 s on 16 vCPUs (AMD EPYC).", "Together these used 11 vCPU-minutes."]}}